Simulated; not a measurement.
{"series": "Ions by the loss of Cl from SiClBrX2, in the gas", "what_changes": "the ligand X", "about": "These values are gathered from the members' own records, and the series may have further members that aren't given here. A pair of members is compared in the methods that have both. The methods disagree on it if two put it in opposite orders, each by more than any stated margin, and it's otherwise too close to tell if one is within that margin. Signs are counted likewise. A percentage is null where the mean size is within the margin. Agreement between methods doesn't show that they're right.", "quantities": [{"quantity": "the threshold at 0 K of dissociative attachment, with the electron on what is lost, in eV", "methods_and_checks": ["A threshold is the least energy that an electron has to bring for the parts at rest, with no barrier or resonance calculated, and a negative one means that the step gives out energy. Single points in PySCF, in a triple-zeta basis with diffuse functions (quadruple zeta for CCSD(T)), on ωB97X-D3(BJ) structures, with a shared spin–orbit shift and, unless the value is vertical, zero-point energy. A member may never have been made. Each ion has the lowest form that any start reached. Other isomers weren't searched for, and may lie lower. Thresholds of attachment aren't checked against measurements."], "members": [{"member": "e⁻ + SiH2ClBr → SiH2Br + Cl⁻ (X = H)", "ωB97M-V": 1.14, "PBE0-D3(BJ)": 1.04, "r²SCAN-D4": 0.98, "B2GP-PLYP-D3(BJ)": 1.09, "CCSD(T)": 1.13}, {"member": "e⁻ + SiF2ClBr → SiF2Br + Cl⁻ (X = F)", "ωB97M-V": 1.34, "PBE0-D3(BJ)": 1.22, "r²SCAN-D4": 1.17, "B2GP-PLYP-D3(BJ)": 1.27, "CCSD(T)": 1.35}, {"member": "e⁻ + SiClBrI2 → SiBrI2 + Cl⁻ (X = I)", "ωB97M-V": 0.84, "PBE0-D3(BJ)": 0.72, "r²SCAN-D4": 0.64, "B2GP-PLYP-D3(BJ)": 0.77, "CCSD(T)": 0.81}], "agreement": {"margin": 0.05, "all methods": {"on_each_member's_sign": {"agree": 3, "disagree": 0}, "on_each_pair's_order": {"agree": 3, "disagree": 0}}, "PBE0-D3(BJ) against ωB97M-V": {"on_each_member's_sign": {"agree": 3, "disagree": 0}, "on_each_pair's_order": {"agree": 3, "disagree": 0}, "mean_difference": -0.113, "mean_absolute_difference_as_percent_of_the_mean_size": 10.2, "mean_absolute_difference_in_changes_between_members_as_percent_of_their_mean_size": 4.0}, "r²SCAN-D4 against ωB97M-V": {"on_each_member's_sign": {"agree": 3, "disagree": 0}, "on_each_pair's_order": {"agree": 3, "disagree": 0}, "mean_difference": -0.177, "mean_absolute_difference_as_percent_of_the_mean_size": 16.0, "mean_absolute_difference_in_changes_between_members_as_percent_of_their_mean_size": 8.0}, "B2GP-PLYP-D3(BJ) against ωB97M-V": {"on_each_member's_sign": {"agree": 3, "disagree": 0}, "on_each_pair's_order": {"agree": 3, "disagree": 0}, "mean_difference": -0.0633, "mean_absolute_difference_as_percent_of_the_mean_size": 5.7, "mean_absolute_difference_in_changes_between_members_as_percent_of_their_mean_size": 4.0}, "CCSD(T) against ωB97M-V": {"on_each_member's_sign": {"agree": 3, "disagree": 0}, "on_each_pair's_order": {"agree": 3, "disagree": 0}, "mean_difference": -0.01, "mean_absolute_difference_as_percent_of_the_mean_size": 1.5, "mean_absolute_difference_in_changes_between_members_as_percent_of_their_mean_size": 8.0}}}, {"quantity": "the threshold at 0 K of dissociative ionisation, in eV", "methods_and_checks": ["A threshold is the least energy that an electron has to bring for the parts at rest, with no barrier or resonance calculated, and a negative one means that the step gives out energy. Single points in PySCF, in a triple-zeta basis with diffuse functions (quadruple zeta for CCSD(T)), on ωB97X-D3(BJ) structures, with a shared spin–orbit shift and, unless the value is vertical, zero-point energy. A member may never have been made. Each ion has the lowest form that any start reached. Other isomers weren't searched for, and may lie lower. The check that follows covers only the members that are marked as within it. On 16 measured thresholds of dissociative ionisation (of halomethanes, three hydrides and three carbonyls), ωB97M-V is off by a mean of 0.25 eV (2.1%), which passes the limit of 3% that was set beforehand, as do its trends."], "members": [{"member": "e⁻ + SiH2ClBr → SiH2Br⁺ + Cl + 2 e⁻ (X = H)", "ωB97M-V": 12.41, "PBE0-D3(BJ)": 12.44, "r²SCAN-D4": 12.5, "B2GP-PLYP-D3(BJ)": 12.32, "CCSD(T)": 12.42}, {"member": "e⁻ + SiF2ClBr → SiF2Br⁺ + Cl + 2 e⁻ (X = F)", "ωB97M-V": 13.22, "PBE0-D3(BJ)": 13.24, "r²SCAN-D4": 13.27, "B2GP-PLYP-D3(BJ)": 13.14, "CCSD(T)": 13.23}, {"member": "e⁻ + SiClBrI2 → SiBrI2⁺ + Cl + 2 e⁻ (X = I)", "ωB97M-V": 11.73, "PBE0-D3(BJ)": 11.65, "r²SCAN-D4": 11.64, "B2GP-PLYP-D3(BJ)": 11.56, "CCSD(T)": 11.65}], "agreement": {"margin": 0.05, "all methods": {"on_each_member's_sign": {"agree": 3, "disagree": 0}, "on_each_pair's_order": {"agree": 3, "disagree": 0}}, "PBE0-D3(BJ) against ωB97M-V": {"on_each_member's_sign": {"agree": 3, "disagree": 0}, "on_each_pair's_order": {"agree": 3, "disagree": 0}, "mean_difference": -0.01, "mean_absolute_difference_as_percent_of_the_mean_size": 0.3, "mean_absolute_difference_in_changes_between_members_as_percent_of_their_mean_size": 7.4}, "r²SCAN-D4 against ωB97M-V": {"on_each_member's_sign": {"agree": 3, "disagree": 0}, "on_each_pair's_order": {"agree": 3, "disagree": 0}, "mean_difference": 0.0167, "mean_absolute_difference_as_percent_of_the_mean_size": 0.6, "mean_absolute_difference_in_changes_between_members_as_percent_of_their_mean_size": 12.1}, "B2GP-PLYP-D3(BJ) against ωB97M-V": {"on_each_member's_sign": {"agree": 3, "disagree": 0}, "on_each_pair's_order": {"agree": 3, "disagree": 0}, "mean_difference": -0.113, "mean_absolute_difference_as_percent_of_the_mean_size": 0.9, "mean_absolute_difference_in_changes_between_members_as_percent_of_their_mean_size": 6.0}, "CCSD(T) against ωB97M-V": {"on_each_member's_sign": {"agree": 3, "disagree": 0}, "on_each_pair's_order": {"agree": 3, "disagree": 0}, "mean_difference": -0.02, "mean_absolute_difference_as_percent_of_the_mean_size": 0.3, "mean_absolute_difference_in_changes_between_members_as_percent_of_their_mean_size": 6.0}}}, {"quantity": "the threshold at 0 K of dissociative attachment, with the electron on what remains, in eV", "methods_and_checks": ["A threshold is the least energy that an electron has to bring for the parts at rest, with no barrier or resonance calculated, and a negative one means that the step gives out energy. Single points in PySCF, in a triple-zeta basis with diffuse functions (quadruple zeta for CCSD(T)), on ωB97X-D3(BJ) structures, with a shared spin–orbit shift and, unless the value is vertical, zero-point energy. A member may never have been made. Each ion has the lowest form that any start reached. Other isomers weren't searched for, and may lie lower. Thresholds of attachment aren't checked against measurements."], "members": [{"member": "e⁻ + SiH2ClBr → SiH2Br⁻ + Cl (X = H)", "ωB97M-V": 2.65, "PBE0-D3(BJ)": 2.66, "r²SCAN-D4": 2.72, "B2GP-PLYP-D3(BJ)": 2.71, "CCSD(T)": 2.64}, {"member": "e⁻ + SiF2ClBr → SiF2Br⁻ + Cl (X = F)", "ωB97M-V": 2.04, "PBE0-D3(BJ)": 2.1, "r²SCAN-D4": 2.22, "B2GP-PLYP-D3(BJ)": 2.1, "CCSD(T)": 2.12}, {"member": "e⁻ + SiClBrI2 → SiBrI2⁻ + Cl (X = I)", "ωB97M-V": 1.11, "PBE0-D3(BJ)": 1.16, "r²SCAN-D4": 1.2, "B2GP-PLYP-D3(BJ)": 1.15, "CCSD(T)": 1.12}], "agreement": {"margin": 0.05, "all methods": {"on_each_member's_sign": {"agree": 3, "disagree": 0}, "on_each_pair's_order": {"agree": 3, "disagree": 0}}, "PBE0-D3(BJ) against ωB97M-V": {"on_each_member's_sign": {"agree": 3, "disagree": 0}, "on_each_pair's_order": {"agree": 3, "disagree": 0}, "mean_difference": 0.04, "mean_absolute_difference_as_percent_of_the_mean_size": 2.1, "mean_absolute_difference_in_changes_between_members_as_percent_of_their_mean_size": 3.2}, "r²SCAN-D4 against ωB97M-V": {"on_each_member's_sign": {"agree": 3, "disagree": 0}, "on_each_pair's_order": {"agree": 3, "disagree": 0}, "mean_difference": 0.113, "mean_absolute_difference_as_percent_of_the_mean_size": 5.9, "mean_absolute_difference_in_changes_between_members_as_percent_of_their_mean_size": 7.1}, "B2GP-PLYP-D3(BJ) against ωB97M-V": {"on_each_member's_sign": {"agree": 3, "disagree": 0}, "on_each_pair's_order": {"agree": 3, "disagree": 0}, "mean_difference": 0.0533, "mean_absolute_difference_as_percent_of_the_mean_size": 2.8, "mean_absolute_difference_in_changes_between_members_as_percent_of_their_mean_size": 1.3}, "CCSD(T) against ωB97M-V": {"on_each_member's_sign": {"agree": 3, "disagree": 0}, "on_each_pair's_order": {"agree": 3, "disagree": 0}, "mean_difference": 0.0267, "mean_absolute_difference_as_percent_of_the_mean_size": 1.7, "mean_absolute_difference_in_changes_between_members_as_percent_of_their_mean_size": 5.8}}}]}